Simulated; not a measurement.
{"formula": "La8CoIn2", "space_group": "C2/m", "property": "altermagnetism and spin splitting", "method": {"name": "r²SCAN", "program": "dft", "known_error": "Its classing of a given order agreed with a second analysis for all 137 antiferromagnets in our tests, so it is as sure as the calculated order and structure."}, "notes": ["The remaining notes are on the crystal's structure and ground state.", "r²SCAN puts the magnetic metals Cr, Fe and Co too low in energy beside many of their compounds, so one that has been made can seem unstable, most of all where that element is among its competing phases.", "r²SCAN can give a metal moments that are too large, or that the real one lacks, and can choose the wrong order."], "structure": {"cell": {"a": 18.94, "b": 5.657, "c": 6.919, "beta": 112.07}, "sites": [["La", "4i", 0.0873, 0, 0.379], ["La", "4i", 0.1448, 0, 0.9189], ["La", "4i", 0.2848, 0, 0.7567], ["La", "4i", 0.4979, 0, 0.214], ["Co", "2a", 0, 0, 0], ["In", "4i", 0.3273, 0, 0.3177]], "relaxed_in": "r²SCAN", "starting_structure": "a calculated one from the Alexandria database"}, "values": {"is_altermagnet": false, "largest_spin_moment_within_a_sphere_μB": 0.62}, "ground_state": {"method": "r²SCAN", "program": "dft", "energy_above_hull_meV_per_atom": 23, "magnetic_order": "antiferromagnetic"}, "notes_on_the_results": {"notes": ["In the calculated order, spins are parallel out to 8.94 Å, and opposed in all of the Co–Co pairs at 9.81 Å and in all at 9.88 Å. The real crystal's pattern can be another.", "It isn't an altermagnet, since a translation takes one spin's atoms to the other's, which makes the two spins' bands the same at every k-point. None of the orders that were searched is one."]}}